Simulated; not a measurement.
{"material": "amorphous SiO₂/largely crystalline HfO₂ with an oxide layer of 50% Ge and 50% Tl", "family": "dipole layers between amorphous silica and largely crystalline hafnia", "design": {"dopant": "Tl", "codopant": "Ge", "share": 50}, "added_cations_1e14_per_cm2": {"Ge": 3.63, "Tl": 3.63}, "method": "Learned potentials made this structure. NEP89 quenched the two films, and PET-MAD relaxed them, and then, with every mass set to 25 u, melted the middle of the stack at 5000 K, held it at 3200 K for 4.5 ps, cooled it to 1400 K in 9 ps and then to 100 K, and relaxed it. r²SCAN at 500 eV (PAW, Γ point, dipole correction) then relaxed it for up to 12 steps, towards 0.12 eV/Å. Atoms tagged 0 stayed where the potentials put them, and those tagged 2 moved as one body. The undoped stacks' and crystalline oxides' values were calculated beforehand in the DFT code, with the same PAW files. A threshold shift is the vacuum step of a blank, which is the same stack with a layer of HfO₂, less this stack's.", "check_against_measurements": "This method missed its check: for six elements, differences between mean shifts were 0.32 V off, where 0.25 was allowed and predicting no change gives 0.44. That supports a large change's direction, and not its size. The other quantities are unchecked. No measured shift was compared for Ge. No measured shift was compared for Tl.", "limits": "There is no silicon channel, gate metal or fixed charge, and the layer was put at the interface by hand. The potentials have no explicit long-range electrostatics. PET-MAD's energies favour large dipoles more than r²SCAN's do, so it probably exaggerates differences between layers. The slab's free faces can set its gap. The melt's height is fixed by an assumed volume for each oxide, which the added thickness mostly repeats.", "note": "This is one small glass. Its step scatters from glass to glass by 0.6 to 1.2 V, depending on the layer, so only the mean of many is a prediction. A state's shares are as the DFT code divides it among the atoms, and another division would give other shares.", "zero_of_the_shifts": "The blank only adds HfO₂ to HfO₂, which should shift nothing, yet its vacuum step lies 0.26 ± 0.05 V from that of the stack with no layer, for an unknown cause. So the zero of these shifts is unsure by about that much, and those from the blank were mostly more negative than the measured ones.", "threshold_shift_of_all_cells_V": {"mean": -0.809, "standard_error": 0.084, "cells": 128, "mean_from_the_stack_with_no_layer": -0.544}, "r2SCAN": {"vacuum_step_hafnia_less_silica_eV": -0.523, "slab_gap_eV": 3.237, "highest_filled_state_shares": {"O": 0.61, "Si": 0.0, "Hf": 0.05, "Tl": 0.34, "Ge": 0.0}, "lowest_empty_state_shares": {"O": 0.32, "Si": 0.01, "Hf": 0.03, "Tl": 0.59, "Ge": 0.04}, "threshold_shift_V": -0.905, "largest_force_left_eV_per_angstrom": 0.108, "dopants": {"Ge": {"effective_coordination_number": 3.94, "oxygen_bond_angstrom": 1.756, "share_of_its_oxygens_on_Si": 0.29, "share_of_its_oxygens_on_Hf": 0.57}, "Tl": {"effective_coordination_number": 4.25, "oxygen_bond_angstrom": 2.712, "share_of_its_oxygens_on_Si": 0.24, "share_of_its_oxygens_on_Hf": 0.76}}, "Si_O_Si_bridges": 45, "oxygens_on_one_Si": 6, "O_O_bonds": 0}, "structure_from_the_learned_potentials": {"cell_angstrom": [10.5, 10.5, 29.0], "elements": "O Si Si Si O O O Si O O O Si Si O Si O Si Si Si O Si O O Si O O O Si Si O O O O O Si O O Si O O Si O O O O Si O O Si O O O O Si O Si O O O Si Si O O Si O O O O O O O O O O O O O O O Hf O O O Hf O O O Hf O O Hf O Hf O O O O Hf O O O Hf O O Hf O O Hf Hf Hf O O O Hf O Hf O O O O O Hf Hf Hf Hf O O O Hf Hf O O Hf O O O Hf Hf Hf O Hf O O O Tl O Ge Ge Ge O Tl Tl O O Tl O Ge O O O O O", "tags": "001111000001101110010001101001100011101001111100110101001111100011011110122121111112121212212111211222211221211221212212121221111222122211212221111111111111111111", "positions_angstrom": [[3.377, 3.662, 5.876], [4.443, 4.417, 6.86], [7.299, 6.746, 8.938], [5.843, 8.942, 11.986], [7.159, 5.959, 10.343], [0.853, 5.165, 13.81], [4.053, 10.207, 8.325], [3.452, 9.07, 7.322], [10.32, 10.194, 5.69], [0.429, 7.787, 6.973], [9.6, 4.135, 7.188], [1.437, 7.919, 11.411], [4.956, 10.382, 9.649], [0.727, 4.237, 5.232], [5.381, 3.924, 13.345], [2.441, 1.359, 12.172], [10.171, 6.147, 13.174], [1.226, 7.245, 8.321], [0.24, 4.218, 8.306], [4.304, 5.168, 13.147], [5.361, 7.169, 6.804], [0.87, 9.965, 8.145], [9.397, 2.346, 5.199], [7.799, 9.509, 9.794], [0.694, 1.068, 10.183], [4.699, 8.564, 6.418], [5.735, 9.897, 13.292], [9.644, 3.925, 5.601], [10.428, 0.563, 8.82], [0.923, 7.642, 9.894], [4.77, 9.243, 10.794], [4.219, 6.012, 6.737], [7.773, 5.666, 7.832], [6.551, 6.678, 5.812], [1.134, 0.513, 11.679], [5.757, 3.691, 10.244], [0.001, 3.756, 9.807], [0.819, 9.331, 6.645], [4.768, 2.51, 12.756], [2.749, 7.837, 8.16], [1.814, 3.294, 6.079], [8.206, 8.068, 9.133], [1.672, 9.506, 11.515], [8.014, 1.322, 14.04], [6.674, 4.501, 12.551], [4.193, 6.399, 12.0], [6.019, 4.172, 6.468], [0.948, 5.666, 8.418], [3.722, 2.082, 11.539], [6.514, 10.312, 9.18], [9.992, 1.498, 7.566], [9.074, 10.44, 9.503], [1.41, 1.772, 5.669], [4.284, 4.264, 9.934], [2.364, 9.515, 6.194], [7.235, 5.285, 6.322], [2.794, 7.18, 11.974], [3.209, 3.438, 10.811], [9.145, 6.614, 14.269], [9.677, 3.887, 11.18], [6.966, 4.467, 10.947], [4.112, 3.984, 8.385], [5.928, 7.349, 8.332], [10.37, 1.303, 5.985], [9.637, 5.359, 11.825], [5.31, 5.18, 16.689], [1.483, 3.366, 7.677], [7.342, 9.154, 11.341], [4.515, 1.232, 10.419], [10.139, 2.844, 12.291], [4.291, 5.783, 10.495], [8.346, 4.826, 5.206], [3.41, 9.727, 17.95], [3.377, 5.396, 21.984], [10.376, 0.145, 21.98], [8.664, 9.333, 19.711], [6.875, 7.924, 21.793], [1.578, 3.961, 20.018], [3.242, 4.447, 18.298], [3.534, 8.344, 19.563], [5.163, 6.927, 20.15], [1.726, 1.431, 20.114], [1.731, 9.266, 19.848], [10.377, 3.922, 23.369], [6.299, 10.328, 16.332], [8.625, 2.629, 23.741], [8.51, 1.977, 20.022], [1.626, 1.259, 22.263], [4.954, 4.016, 20.074], [5.125, 7.881, 23.749], [3.377, 3.921, 23.366], [3.378, 6.916, 18.208], [5.128, 1.258, 22.263], [8.196, 3.494, 10.687], [1.522, 6.735, 20.14], [2.464, 3.177, 15.1], [3.375, 2.67, 21.78], [6.125, 0.789, 14.643], [5.124, 1.476, 19.792], [1.63, 5.069, 23.8], [3.376, 0.143, 21.977], [8.626, 6.514, 22.28], [1.625, 2.628, 23.734], [1.646, 0.452, 16.144], [10.413, 8.221, 19.598], [8.626, 10.325, 23.797], [10.377, 5.398, 21.988], [7.072, 8.2, 19.701], [10.375, 9.178, 23.376], [3.279, 2.909, 19.64], [7.109, 7.205, 17.98], [5.126, 2.627, 23.735], [10.369, 2.674, 21.782], [8.575, 5.779, 18.151], [5.127, 5.068, 23.799], [1.574, 0.211, 18.3], [10.367, 7.925, 21.794], [8.624, 7.882, 23.755], [8.035, 4.694, 16.442], [6.875, 2.672, 21.781], [0.139, 9.426, 17.904], [8.626, 1.262, 22.266], [6.683, 2.873, 19.664], [5.128, 6.51, 22.277], [6.878, 3.921, 23.368], [0.244, 1.739, 18.055], [5.467, 9.4, 19.226], [10.343, 6.859, 18.077], [5.023, 0.406, 17.847], [3.376, 9.177, 23.372], [6.878, 5.397, 21.985], [1.627, 10.324, 23.794], [10.43, 2.725, 19.684], [5.125, 10.324, 23.795], [1.624, 7.882, 23.747], [8.628, 5.07, 23.801], [4.952, 5.518, 18.674], [1.388, 5.422, 18.589], [6.876, 9.176, 23.375], [9.959, 4.432, 18.816], [1.626, 6.511, 22.277], [6.877, 0.144, 21.98], [3.374, 7.922, 21.792], [8.636, 6.732, 20.127], [7.014, 7.146, 15.049], [10.199, 2.722, 15.024], [2.783, 1.722, 15.998], [0.886, 4.029, 15.152], [6.489, 3.916, 16.443], [3.273, 1.793, 17.811], [3.258, 6.468, 15.639], [0.414, 8.664, 15.439], [1.059, 4.994, 16.568], [0.059, 0.45, 12.934], [8.735, 0.415, 17.499], [5.941, 3.333, 14.786], [9.635, 1.813, 13.622], [6.269, 2.496, 17.534], [0.354, 7.482, 12.514], [5.427, 7.403, 12.386], [4.355, 1.137, 15.554], [7.009, 4.692, 18.948]]}, "structure_after_r2SCAN": {"cell_angstrom": [10.5, 10.5, 29.0], "elements": "O Si Si Si O O O Si O O O Si Si O Si O Si Si Si O Si O O Si O O O Si Si O O O O O Si O O Si O O Si O O O O Si O O Si O O O O Si O Si O O O Si Si O O Si O O O O O O O O O O O O O O O Hf O O O Hf O O O Hf O O Hf O Hf O O O O Hf O O O Hf O O Hf O O Hf Hf Hf O O O Hf O Hf O O O O O Hf Hf Hf Hf O O O Hf Hf O O Hf O O O Hf Hf Hf O Hf O O O Tl O Ge Ge Ge O Tl Tl O O Tl O Ge O O O O O", "tags": "001111000001101110010001101001100011101001111100110101001111100011011110122121111112121212212111211222211221211221212212121221111222122211212221111111111111111111", "positions_angstrom": [[3.377, 3.662, 5.876], [4.443, 4.417, 6.86], [7.314, 6.774, 8.914], [5.816, 8.955, 11.925], [7.139, 6.028, 10.327], [0.815, 5.248, 13.537], [4.053, 10.207, 8.325], [3.452, 9.07, 7.322], [10.32, 10.194, 5.69], [0.429, 7.787, 6.973], [9.6, 4.135, 7.188], [1.391, 7.976, 11.366], [4.971, 10.421, 9.617], [0.727, 4.237, 5.232], [5.355, 3.967, 13.233], [2.454, 1.378, 12.135], [10.08, 6.226, 13.033], [1.226, 7.245, 8.321], [0.24, 4.218, 8.306], [4.259, 5.179, 13.015], [5.361, 7.169, 6.804], [0.87, 9.965, 8.145], [9.397, 2.346, 5.199], [7.803, 9.518, 9.762], [0.711, 1.108, 10.148], [4.699, 8.564, 6.418], [5.717, 9.955, 13.183], [9.644, 3.925, 5.601], [10.428, 0.563, 8.82], [0.884, 7.678, 9.857], [4.756, 9.276, 10.736], [4.219, 6.012, 6.737], [7.773, 5.666, 7.832], [6.551, 6.678, 5.812], [1.135, 0.555, 11.643], [5.714, 3.778, 10.251], [-0.002, 3.756, 9.792], [0.819, 9.331, 6.645], [4.786, 2.53, 12.653], [2.749, 7.837, 8.16], [1.814, 3.294, 6.079], [8.222, 8.101, 9.054], [1.666, 9.55, 11.467], [7.999, 1.388, 13.902], [6.678, 4.558, 12.507], [4.125, 6.442, 11.926], [6.019, 4.172, 6.468], [0.948, 5.666, 8.418], [3.709, 2.112, 11.47], [6.53, 10.347, 9.154], [9.992, 1.498, 7.566], [9.085, 10.45, 9.522], [1.41, 1.772, 5.669], [4.242, 4.321, 9.919], [2.364, 9.515, 6.194], [7.235, 5.285, 6.322], [2.726, 7.222, 11.942], [3.172, 3.47, 10.773], [9.081, 6.655, 14.164], [9.622, 3.934, 11.118], [6.958, 4.53, 10.91], [4.112, 3.984, 8.385], [5.928, 7.349, 8.332], [10.37, 1.303, 5.985], [9.522, 5.428, 11.697], [5.264, 5.344, 16.35], [1.483, 3.366, 7.677], [7.322, 9.106, 11.28], [4.52, 1.283, 10.349], [10.104, 2.905, 12.218], [4.199, 5.857, 10.408], [8.346, 4.826, 5.206], [3.299, 9.962, 17.67], [3.274, 5.673, 21.637], [10.273, 0.422, 21.634], [8.532, 9.584, 19.338], [6.773, 8.2, 21.446], [1.492, 4.234, 19.688], [3.167, 4.704, 17.969], [3.386, 8.564, 19.246], [5.048, 7.168, 19.807], [1.625, 1.702, 19.784], [1.597, 9.539, 19.543], [10.274, 4.199, 23.022], [6.259, 10.474, 16.146], [8.522, 2.906, 23.394], [8.433, 2.23, 19.672], [1.524, 1.536, 21.916], [4.876, 4.272, 19.726], [5.023, 8.158, 23.402], [3.274, 4.198, 23.019], [3.304, 7.168, 17.835], [5.025, 1.535, 21.916], [8.154, 3.533, 10.588], [1.471, 7.03, 19.779], [2.443, 3.328, 14.799], [3.272, 2.947, 21.433], [6.085, 0.918, 14.467], [5.013, 1.723, 19.513], [1.528, 5.346, 23.453], [3.274, 0.42, 21.631], [8.524, 6.791, 21.934], [1.523, 2.905, 23.387], [1.568, 0.625, 15.828], [10.286, 8.494, 19.26], [8.524, 10.602, 23.45], [10.274, 5.675, 21.641], [6.956, 8.445, 19.355], [10.273, 9.455, 23.029], [3.189, 3.176, 19.311], [6.971, 7.399, 17.646], [5.024, 2.904, 23.388], [10.266, 2.951, 21.435], [8.502, 6.016, 17.823], [5.024, 5.344, 23.452], [1.478, 0.462, 17.992], [10.265, 8.202, 21.448], [8.521, 8.159, 23.408], [7.995, 4.842, 16.169], [6.772, 2.948, 21.434], [0.015, 9.707, 17.593], [8.523, 1.538, 21.919], [6.595, 3.108, 19.358], [5.026, 6.787, 21.93], [6.775, 4.198, 23.022], [0.228, 2.055, 17.702], [5.345, 9.634, 18.955], [10.257, 7.129, 17.72], [4.928, 0.626, 17.593], [3.274, 9.454, 23.026], [6.776, 5.674, 21.638], [1.525, 10.601, 23.447], [10.345, 2.995, 19.344], [5.023, 10.6, 23.448], [1.521, 8.159, 23.4], [8.526, 5.346, 23.454], [4.882, 5.764, 18.329], [1.32, 5.677, 18.261], [6.774, 9.453, 23.028], [9.886, 4.707, 18.494], [1.524, 6.788, 21.93], [6.775, 0.42, 21.634], [3.272, 8.198, 21.445], [8.539, 6.988, 19.771], [6.93, 7.369, 14.876], [10.173, 2.862, 14.905], [2.726, 1.873, 15.707], [0.871, 4.172, 14.915], [6.454, 4.072, 16.22], [3.186, 2.024, 17.504], [3.215, 6.805, 15.343], [0.313, 8.697, 15.288], [1.039, 5.235, 16.252], [0.046, 0.517, 12.872], [8.704, 0.789, 17.061], [5.917, 3.347, 14.644], [9.626, 1.883, 13.553], [6.19, 2.654, 17.289], [0.242, 7.58, 12.402], [5.366, 7.429, 12.322], [4.294, 1.225, 15.346], [6.941, 4.903, 18.606]]}, "run_times": ["melt and quench of 2 cells with the learned potential PET-MAD, 64 runs (162 atoms): 2,270 to 5,699 s each on 4 vCPUs (AMD EPYC, Intel Xeon).", "r²SCAN relaxation, 128 runs (162 atoms): 89 to 699 s each on 16 vCPUs (AMD EPYC, Intel Xeon).", "HSE06 single point, 4 runs (162 atoms): 408 to 1,136 s each on 16 vCPUs (AMD EPYC, Intel Xeon)."]}